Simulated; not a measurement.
{"formula": "Zr2Pd2AlBi", "space_group": "I-42d", "property": "piezoelectric response", "method": {"name": "r²SCAN, from the Berry phases and stresses of strained cells, the Born charges and the vibrations at Γ, at 0 K", "program": "dft", "known_error": "In our tests of r²SCAN on three crystals like wurtzite, d₃₃ was 2 to 20% from the measured one, and a soft crystal's coefficients, or those whose electrons' and atoms' parts largely cancel, can be much further off."}, "notes": ["The coefficients are the independent ones of one domain, in Voigt's notation, with x along a and y in the plane of a and b. e is for a held strain, and d for a free crystal. Both change sign in the inverted crystal.", "The values leave out spin–orbit coupling.", "The remaining notes are on the crystal's structure and ground state.", "In an intermetallic compound, boride, carbide or silicide of a transition metal, the gap in r²SCAN can be too wide as well as too narrow."], "values": {"largest_longitudinal_e_C_per_m2": 0.16, "largest_longitudinal_d_pC_per_N": 1.3, "largest_shear_d_pC_per_N": 2.7, "size_of_hydrostatic_d_pC_per_N": 0.0, "largest_longitudinal_g_mV_m_per_N": 6.0, "largest_thickness_coupling_k2_percent": 0.1, "largest_shear_thickness_coupling_k2_percent": 0.2, "largest_clamped_film_e31f_C_per_m2": 0.17, "largest_harvesting_figure_GPa": 0.14, "e_C_per_m2": {"e14": -0.17, "e36": -0.09}, "d_pC_per_N": {"d14": -2.7, "d36": -1.5}, "elastic_constants_GPa": {"C11": 184, "C12": 90.6, "C13": 87.9, "C33": 181, "C44": 62.3, "C66": 61.5}}, "structure": {"cell": {"a": 6.343, "c": 12.669}, "sites": [["Zr", "8c", 0, 0, 0.2448], ["Pd", "8d", 0.2329, 0.25, 0.125], ["Al", "4a", 0, 0, 0], ["Bi", "4b", 0, 0, 0.5]], "relaxed_in": "r²SCAN", "starting_structure": "a calculated one from the Open Quantum Materials Database"}, "ground_state": {"method": "r²SCAN", "program": "dft", "energy_above_hull_meV_per_atom": 13, "magnetic_order": "none"}, "notes_on_the_results": {"notes": ["The longitudinal e is largest in size along (x, y, z) = (0.58, 0.58, 0.58), at −0.16 C/m². Of that, +0.08 comes from the electrons with the atoms held, and −0.24 from the atoms' shifts, to which the vibration at 200 cm⁻¹ (70% Zr and 20% Pd, by kinetic energy) gives −0.26.", "A plate's most nearly longitudinal thickness vibration has a coupling k² of up to 0.1%, with the plate's normal along (x, y, z) = (0.58, 0.58, 0.57). Along it, the static permittivity with the cell held is 24.6, and the stiffness against stretching is 203 GPa. A shear thickness vibration's k² is up to 0.2%, with the normal along the lattice's [110]. Its motion is along (x, y, z) = (0.00, 0.00, 1.00), with an e of 0.17 C/m² in size and a stiffness at zero field of 62.3 GPa. The static permittivity along that normal is 24.4.", "In a film that its substrate holds in the plane, the transverse coefficient e₃₁,f, which is the charge on its faces for a stretch in the plane, is up to 0.17 C/m² in size, with the film's normal along (x, y, z) = (0.49, 0.69, 0.53). With that normal, e₃₁,f is +0.17 C/m² for a stretch along (x, y, z) = (−0.60, −0.18, 0.78), against +0.10 for one across that. Of the +0.17, −0.07 comes from the electrons with the atoms held, and +0.24 from the atoms' shifts, to which the vibration at 200 cm⁻¹ (70% Zr and 20% Pd, by kinetic energy) gives +0.34. The harvesting figure e₃₁,f²/ε is up to 0.14 GPa, with the normal along (x, y, z) = (0.49, 0.70, 0.53), where the film's relative permittivity is 24.6.", "In size, the largest longitudinal d is 1.3 pC/N, along (x, y, z) = (0.58, 0.58, 0.58). The largest voltage coefficient g of a plate with electrodes on its faces, which is d over the free crystal's permittivity, both along its normal, is 6.0 mV m/N, along (x, y, z) = (0.58, 0.58, 0.57). The largest shear coefficient of any cut is 2.7 pC/N in size, with the field along a, and the shear in the plane normal to the field. The crystal isn't polar, so an equal pressure on all sides gives no polarisation."]}, "run_times": {"this_property": ["r²SCAN DFPT Γ-point phonons, permittivity and Born charges with their ground state (12 atoms, 147 k-points, further k-points of its own for the field's response): 2.5 min on 16 vCPUs (Intel Xeon).", "r²SCAN single point with Berry-phase polarisation, 2 runs (12 atoms, 7×7×7 k-mesh): 41 to 71 s each on 4 vCPUs (Intel Xeon).", "r²SCAN single point with Berry-phase polarisation, 3 runs (12 atoms, 7×7×7 k-mesh): 30 to 45 s each on 16 vCPUs (Intel Xeon), summing to 2.0 min.", "Together these used 79 vCPU-minutes."]}}